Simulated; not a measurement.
{"property": "binding energies and charge levels of a defect pair", "host": "zinc-blende GaAs", "formula": "GaAs", "space_group": "F-43m", "defect": "Cu on a site of Ga next to an interstitial H", "symbol": "Cu_Ga–H_i", "method": "The defects' values and the gaps are calculated by DFT, and not measured. The main ones are the hybrid HSE06's, with r²SCAN's beside them where those were obtained. The program is the DFT code (and for some runs version 0.2.0), a plane-wave PAW code, at 420 eV, with one mean-value k-point in each supercell. In every functional the cell is held at r²SCAN's lattice, and the host's sites and the distances between them are r²SCAN's. At each charge r²SCAN relaxed many starts in the small cell (sites, bonds made or broken, spins and random moves), and the best of those in the main cell. HSE06 then relaxed the best few at the charges that might be stable, with further starts where a carrier might settle on one atom. In the main cell the lowest states' energies add r²SCAN's change from that k-point to a 2×2×2 mesh. Charged cells have Kumagai and Oba's correction (Phys. Rev. B 89, 195205), by our own code, with the static permittivity. Band edges are the perfect crystal's in the same functional, a hybrid's from a coarse mesh plus r²SCAN's change to a fine one, and they aren't shifted to the measured gap. As a check of the size, r²SCAN's lowest structures were relaxed again in the large cell. There is no spin–orbit coupling, dispersion term or vibrational energy. Each run's spin is collinear and fixed. Open shells with no net spin were tried only on dangling bonds in a covalent crystal, or where some moments had turned over by themselves. Holes on separate anions were mostly tried only with parallel spins, so their net spin is undecided.", "known_error": "Against 60 measured levels of pairs, most of them in Si and none a deep one in an oxide, this method's HSE06 missed by 0.09 eV on average and by at most 0.42, so close levels or spins may be in the wrong order, and 14 of the 60 came out metastable or at or beyond a band's edge. Against 18 measured binding energies HSE06 missed by 0.21 eV on average and by at most 0.74, nearly always binding too strongly. Other functionals' values weren't checked against measurements. Levels in wide-gap oxides and nitrides are probably less sure, since they move with the share of exact exchange. The large cell moved about 95% of r²SCAN's levels and bindings by 0.09 eV or less, though it tends to move a layered host's further. Searching 61 defects again, with three times the random moves, found a lower state in HSE06 for 5 of them, by 0.2 to 0.5 eV, and at 7 of 183 stable charges.", "definitions": "The two parts are nearest neighbours of their kinds of site, and an interstitial lies beside its partner or on an atom beside it. A binding energy is the separate parts' energy less the pair's, so it's positive where they attract. At a fixed charge the parts share it in the cheapest way that their counted states allow, which may leave a hole (h⁺) or an electron (e⁻) to the crystal. At a given Fermi level each has its own stable charge, and electrons come and go at that level. A neutral defect is the lowest of its neutral state and its charged ones with their carriers given to the crystal, at the band's edge or self-trapped. Each charge has the lowest sites, shape and spin that were found for it, so a level may join states on unlike sites. Levels are thermodynamic. Stable charges, structures and unlabelled values are HSE06's. A level at or just beyond an edge is of a localised state, and may lie inside the real gap, above all where HSE06's is too narrow. Another functional's values are for the same charges, from its own valence band, and may lie outside its own gap. They're left out where no such state was obtained in it, or its lowest isn't counted. A state isn't counted if a carrier has over 30% of its weight spread on the far half of the atoms, so shallow, hydrogen-like levels are missing, and such a donor or acceptor shows as charged across the gap. Nor is one in which the host breaks down at an extreme charge, by joining its anions with more holes than the parts bring or by further atoms leaving their sites, though most that have a milder charge's shape do count, as do most pairs with v_O at +2. Such states weren't searched in full. A state's energy is its cell's less the perfect cell's, with its electrons exchanged at the valence band's top and no reservoir for its atoms. Its nearest atoms are in Å from its middle. An atom's moment is the spin in its share of the cell, which can be a neighbour's dangling bond's. A small v is a vacancy.", "notes_with_values_in_HSE06_unless_they_name_another_method": [], "band_gap_eV": {"HSE06": 1.35, "r2SCAN": 0.96}, "binding_energies": {"at_fixed_charge": [{"reaction": "Cu_Ga(-1) + H_i(+1) → Cu_Ga–H_i(0)", "binding_eV": {"HSE06": 1.04, "r2SCAN": 1.03, "r2SCAN_in_the_large_cell": 1.03}}, {"reaction": "Cu_Ga(-2) + H_i(+1) → Cu_Ga–H_i(-1)", "binding_eV": {"HSE06": 1.38, "r2SCAN": 1.33, "r2SCAN_in_the_large_cell": 1.32}}], "by_fermi_level_in_HSE06": [{"fermi_level": "the valence band's top", "reaction": "Cu_Ga(0) + H_i(+1) + e⁻ → Cu_Ga–H_i(0)", "binding_eV": {"HSE06": 0.86}}, {"fermi_level": "mid-gap", "reaction": "Cu_Ga(-2) + H_i(+1) → Cu_Ga–H_i(-1)", "binding_eV": {"HSE06": 1.38}}, {"fermi_level": "the conduction band's bottom", "reaction": "Cu_Ga(-2) + H_i(-1) → Cu_Ga–H_i(-1) + 2 e⁻", "binding_eV": {"HSE06": 0.5}}], "between_neutral_defects_in_HSE06": {"binding_eV": {"HSE06": 2.21}, "with_their_carriers_in_the_crystal": ["H_i(+1)"]}}, "stable_charges_in_HSE06": [0, -1], "charge_transition_levels": [{"transition": "(0/-1)", "above_valence_band_eV": {"HSE06": 0.15, "r2SCAN": 0.12, "r2SCAN_in_the_large_cell": 0.14}, "below_conduction_band_in_HSE06_eV": 1.2}], "parts_alone": {"Cu_Ga": {"stable_charges_in_HSE06": [0, -1, -2], "charge_transition_levels": [{"transition": "(0/-1)", "above_valence_band_eV": {"HSE06": 0.18, "r2SCAN": 0.16, "r2SCAN_in_the_large_cell": 0.14}, "below_conduction_band_in_HSE06_eV": 1.17}, {"transition": "(-1/-2)", "above_valence_band_eV": {"HSE06": 0.49, "r2SCAN": 0.42, "r2SCAN_in_the_large_cell": 0.42}, "below_conduction_band_in_HSE06_eV": 0.86}]}, "H_i": {"stable_charges_in_HSE06": [1, -1], "charge_transition_levels": [{"transition": "(+1/-1)", "above_valence_band_eV": {"HSE06": 0.91, "r2SCAN": 0.7, "r2SCAN_in_the_large_cell": 0.7}, "below_conduction_band_in_HSE06_eV": 0.44}], "levels_of_metastable_charges_between": [{"transition": "(0/-1)", "above_valence_band_eV": {"HSE06": 0.43, "r2SCAN": 0.3, "r2SCAN_in_the_large_cell": 0.31}, "below_conduction_band_in_HSE06_eV": 0.92}]}}, "states": [{"method": "HSE06", "charge": 1, "stable_for_fermi_levels_eV": null, "net_spin_μB": 2, "structure": "One Cu lies on a 4-fold site of Ga, with 4 As at 2.38 to 2.40 Å. One H lies between the sites, with 1 As at 1.56 Å and 1 Ga at 1.86 Å. Those two atoms are 3.59 Å apart. Its largest moments, in μB, are 0.23 on Cu, 0.20 on As, 0.19 on As and 0.14 on As.", "energy_eV": {"HSE06": -2853.835}, "of_which_Kumagai_Oba_correction_eV": 0.053}, {"method": "HSE06, with r²SCAN's change to the finer mesh in its energy", "charge": 0, "stable_for_fermi_levels_eV": [0.0, 0.15], "net_spin_μB": 1, "structure": "One H lies between the sites, with 1 As at 1.52 Å and 1 Cu at 1.80 Å. One Cu lies 0.56 Å from a 4-fold site of Ga, with 1 H at 1.80 Å and 3 As at 2.30 to 2.35 Å. Those two atoms are 1.80 Å apart. Its largest moments, in μB, are 0.16 on Cu, 0.14 on As and 0.14 on As.", "energy_eV": {"HSE06": -2854.356}, "of_which_Kumagai_Oba_correction_eV": 0, "nearest_atoms": ["H -0.50 -0.53 0.53", "Cu 0.50 0.53 -0.53", "As -1.37 -1.41 1.42", "As -1.20 1.63 -1.62", "As 1.69 -1.20 -1.56", "As 1.69 1.57 1.21", "Ga -2.67 -2.71 -0.21", "Ga -2.67 0.22 2.71", "Ga 0.27 -2.71 2.71"], "next_state_found": {"method": "HSE06", "higher_by_eV": {"HSE06": 0.51}, "net_spin_μB": 1, "structure": "One Cu lies 0.33 Å from a 4-fold site of Ga, with 3 As at 2.31 to 2.35 Å. One H lies between the sites, with 1 As at 1.53 Å. Those two atoms are 4.55 Å apart. Its largest moments, in μB, are 0.19 on Cu, 0.15 on As and 0.14 on As."}}, {"method": "HSE06, with r²SCAN's change to the finer mesh in its energy", "charge": -1, "stable_for_fermi_levels_eV": [0.15, 1.35], "net_spin_μB": 0, "structure": "One H lies between the sites, with 1 As at 1.53 Å and 1 Cu at 1.76 Å. One Cu lies 0.53 Å from a 4-fold site of Ga, with 1 H at 1.76 Å and 3 As at 2.32 Å. Those two atoms are 1.76 Å apart.", "energy_eV": {"HSE06": -2854.203}, "of_which_Kumagai_Oba_correction_eV": 0.089, "nearest_atoms": ["H 0.50 0.52 0.51", "Cu -0.50 -0.52 -0.51", "As 1.39 1.38 1.39", "As 1.22 -1.62 -1.62", "As -1.61 -1.62 1.21", "As -1.61 1.20 -1.61", "Ga -0.23 2.68 2.69", "Ga 2.69 2.68 -0.24", "Ga 2.69 -0.25 2.68"], "next_state_found": {"method": "HSE06", "higher_by_eV": {"HSE06": 0.61}, "net_spin_μB": 0, "structure": "One Cu lies on a 4-fold site of Ga, with 4 As at 2.36 to 2.38 Å. One H lies between the sites, with 1 As at 1.58 Å and 1 Ga at 1.83 Å. Those two atoms are 3.61 Å apart."}}], "search": {"charges_tried": [-3, -2, -1, 0, 1, 2, 3], "r2SCAN_relaxations_in_the_small_cell": 357, "r2SCAN_relaxations_in_the_main_cell": 30, "HSE06_relaxations": 10}, "host_crystal": {"lattice": "relaxed in r²SCAN", "primitive_cell_Å": ["2.8335 -2.8335 0.0000", "-2.8335 0.0000 -2.8333", "2.8335 2.8335 0.0000"], "atoms_Å": ["Ga 0.0000 0.0000 0.0000", "As 1.4167 -1.4167 -1.4167"], "static_permittivity_in_r2SCAN_xx_yy_zz": [13.6, 13.6, 13.6], "supercells": {"small": {"atoms": 64, "nearest_image_Å": 11.3}, "main": {"atoms": 216, "nearest_image_Å": 17.0, "matrix": [[3, 6, 3], [3, 0, 3], [3, 0, -3]], "k_point": [0.23, -0.23, -0.25]}, "large": {"atoms": 440, "nearest_image_Å": 23.7}}}, "run_times": ["search of many r²SCAN relaxations, four at a time, in the small cell, 11 runs (64 to 65 atoms): 1,181 to 3,259 s each on 16 vCPUs (AMD EPYC, Intel Xeon).", "r²SCAN relaxation, in the main cell: 72 s on 32 vCPUs (AMD EPYC).", "r²SCAN relaxation, in the main cell, 30 runs: 7 to 26 s each on one H100.", "HSE06 band edges, in the primitive cell (2 atoms): 15 s on 32 vCPUs (AMD EPYC).", "r²SCAN band edges, in the primitive cell, 2 runs (2 atoms): 6 to 25 s each on 32 vCPUs (AMD EPYC).", "HSE06 relaxation, in the main cell, 11 runs: 16 to 138 s each on one H100.", "r²SCAN single point, in the main cell on 2×2×2 k-points: 273 s on 32 vCPUs (AMD EPYC).", "r²SCAN single point, in the main cell on 2×2×2 k-points, 9 runs: 11 to 23 s each on one H100.", "r²SCAN single point, in the main cell, 3 runs: 5 to 9 s each on one H100.", "r²SCAN relaxation, in the large cell, 4 runs: 14 to 51 s each on one H100."]}